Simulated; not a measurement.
{"formula": "Cs5Nb2S4Br9", "space_group": "Immm", "property": "Bader charges", "method": {"name": "r²SCAN+rVV10, with Bader's analysis of the density", "program": "our DFT code", "known_error": "In our tests on over 100 crystals, our DFT code's and VASP's mean charges of an element differed by 0.01 e in the median, and by about 0.3 e at most, in perchlorates, where our DFT code's match a calculation with all the electrons."}, "notes": ["Sites are numbered by element in the order of the structure's list, and are given only where an element's atoms differ by 0.05 e or more.", "A Bader charge is not an oxidation state: in a salt it's usually smaller, and in an alloy it also counts how the atoms share the space.", "Our own script averages the atoms' charges, and gives any maximum of the density on a bond between two like atoms of a non-metal or metalloid to those atoms.", "The remaining notes are on the crystal's structure and ground state.", "The gap in r²SCAN+rVV10 is typically 20 to 30% too narrow, by our tests."], "structure": {"cell": {"a": 7.421, "b": 10.999, "c": 16.465}, "sites": [["Cs", "2a", 0, 0, 0], ["Cs", "8l", 0, 0.2754, 0.3409], ["Nb", "4j", 0.5, 0, 0.4122], ["S", "8n", 0.2389, 0.4085, 0], ["Br", "2b", 0, 0.5, 0.5], ["Br", "8l", 0, 0.2525, 0.1282], ["Br", "8m", 0.2547, 0, 0.2914]], "relaxed_in": "r²SCAN+rVV10", "starting_structure": "a calculated one from the Materials Project"}, "values": {"mean_charges_e": {"Cs": 0.84, "Nb": 1.79, "S": -0.4, "Br": -0.69}, "charges_of_unlike_sites_e": {"Br1": -0.83, "Br2": -0.66, "Br3": -0.67}, "mean_basin_volumes_Å3": {"Cs": 38.3, "Nb": 12.5, "S": 25.1, "Br": 38.6}}, "ground_state": {"method": "r²SCAN+rVV10", "program": "our DFT code", "energy_above_hull_meV_per_atom": 0, "magnetic_order": "none"}, "run_times": {"this_property": ["Our DFT code, r²SCAN+rVV10 single point with Bader charges (20 atoms, 72 k-points): 17 s on 16 vCPUs (AMD EPYC)."]}}